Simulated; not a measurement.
{"formula": "Na4Pd(PO4)2", "space_group": "C2/m", "property": "band gap", "method": {"name": "HSE06, without phonons or spin–orbit coupling, but for the values that name the coupling", "program": "dft", "known_error": "We have no test on such crystals, and in our tests on nine compounds of Pd, Pt or Ir without moments, none an oxide, fluoride or chloride, HSE06 missed the measured gap by 0.3 eV on average, either way."}, "notes": ["If this gap lies between the filled and the empty d levels of Pd, excitations within that shell can absorb light far below it.", "Coordinates of k are in the reciprocal axes of the conventional cell."], "values": {"band_gap_eV": 4.15, "gap_type": "indirect, but nearly direct", "valence_top_at": "zone-boundary point k = (0.5, 0.5, −0.5)", "conduction_bottom_at": "zone-boundary point k = (0, 0, 0.5)", "least_direct_gap_eV": 4.17, "least_direct_gap_at": "zone-boundary point k = (0, 0, 0.5)", "band_gap_with_spin_orbit_eV": 4.12}, "structure": {"cell": {"a": 8.701, "b": 7.01, "c": 6.359, "beta": 93.89}, "sites": [["Na", "4g", 0, 0.2492, 0], ["Na", "4i", 0.3428, 0, 0.3577], ["Pd", "2c", 0, 0, 0.5], ["P", "4i", 0.2292, 0, 0.8015], ["O", "4i", 0.1994, 0, 0.0338], ["O", "4i", 0.3993, 0, 0.7613], ["O", "8j", 0.1411, 0.1714, 0.6859]], "relaxed_in": "r²SCAN", "starting_structure": "a calculated one from the Open Quantum Materials Database"}, "ground_state": {"method": "r²SCAN", "program": "dft", "energy_above_hull_meV_per_atom": 30, "band_gap_eV": 2.49, "magnetic_order": "none"}, "notes_on_the_results": {"notes": ["The gap with spin–orbit coupling is HSE06's, less the 0.03 eV that the coupling takes from the gap in r²SCAN on this structure.", "The remaining notes are on the crystal's structure and ground state.", "The crystal's relaxation began in space group P-1 with 15 atoms in the primitive cell, and ended within 0.03 Å of the higher symmetry of space group C2/m."]}, "run_times": {"this_property": ["HSE06 single point with band energies (15 atoms, 48 k-points, bands at 4 k-points): 21 s on 16 vCPUs (Intel Xeon).", "r²SCAN+SOC single point with band energies (15 atoms, 48 k-points, with a search for the band edges over many further k-points): 18 s on 16 vCPUs (Intel Xeon).", "Together these used 10 vCPU-minutes.", "Of these, the runs added for a study of the band edges with spin–orbit coupling (methods run: r²SCAN+SOC) used 4.8 vCPU-minutes.", "A calculation may also rest on runs that weren't added for it."]}}